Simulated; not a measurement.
{"formula": "Ca3SbAs", "space_group": "Cmce", "property": "effective masses", "method": {"name": "r²SCAN+rVV10 without spin–orbit coupling or phonons, as the bare bands' conductivity masses, averaged over each edge's carriers at 300 K", "program": "The DFT code and BoltzTraP2 26.3.1"}, "notes": ["A carrier's mass is the harmonic mean over directions.", "The distance to the next band is the least at one k-point, among the states within 0.1 eV of the edge.", "A density-of-states mass gives the effective density of states at 300 K, and can lie under the conductivity mass where a band isn't parabolic.", "Spin–orbit coupling on its heavy atoms can change the masses markedly.", "The remaining notes are on the crystal's structure and ground state.", "The ground state's two gaps alone don't show whether spin–orbit coupling has inverted the bands."], "caution": "Some of these results are doubtful; see the notes after them.", "structure": {"cell": {"a": 13.381, "b": 10.853, "c": 8.15}, "sites": [["Ca", "8f", 0, 0.0722, 0.1833], ["Ca", "16g", 0.1495, 0.1713, 0.5919], ["Sb", "8e", 0.25, 0.0847, 0.25], ["As", "8f", 0, 0.1966, 0.8675]], "relaxed_in": "r²SCAN+rVV10", "starting_structure": "a calculated one from the Alexandria database"}, "values": {"electron_mass_mₑ": 0.22, "electron_masses_by_direction_mₑ": {"along a": 0.15, "along c": 0.27, "along b": 0.33}, "electron_density_of_states_mass_mₑ": 0.18, "effective_density_of_conduction_states_at_300_K_per_cm3": 2e+18, "conduction_bottom_at": "Γ", "distance_to_the_next_conduction_band_eV": 1.08, "hole_mass_mₑ": 0.59, "hole_masses_by_direction_mₑ": {"along a": 0.26, "along b": 1.2, "along c": 2.4}, "hole_density_of_states_mass_mₑ": 0.96, "effective_density_of_valence_states_at_300_K_per_cm3": 2.3e+19, "valence_top_at": "Γ", "distance_to_the_next_valence_band_eV": 0.06}, "ground_state": {"method": "r²SCAN+rVV10", "program": "dft", "energy_above_hull_meV_per_atom": 94, "magnetic_order": "none"}, "notes_on_the_results": {"notes": ["Spin–orbit coupling may invert these bands, which would make these masses false.", "The gap of these bands, 0.11 eV, is well under HSE06's with spin–orbit coupling, 0.20, so a light band's mass is probably too light.", "The remaining notes are on the crystal's structure and ground state.", "Another structure of this formula, one from Alexandria in space group Pmmn, lies 88 meV per atom below the crystal.", "In r²SCAN+rVV10, a gap as narrow as this crystal's is often half the real one, or less."], "on_the_method": {"known_error": "These bands' gap is far from HSE06's, which our tests don't cover, and a light band's mass can then be off by a factor of two or more."}}, "run_times": {"this_property": ["r²SCAN+rVV10 single point with band energies, 6 runs (20 atoms, 36 k-points): from 15 s (bands at 24 k-points) to 2.3 min (bands at 320 k-points) on 16 vCPUs, summing to 6.9 min.", "BoltzTraP2, band interpolation and Boltzmann transport (20 atoms, 5 bands, 469 irreducible k-points): 10 s on 4 vCPUs (Intel Xeon).", "Together these used 1.8 vCPU-hours."]}}